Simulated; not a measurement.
{"formula": "SrSn(PO4)2", "space_group": "C2/c", "property": "dielectric response", "method": {"name": "r²SCAN perturbation theory, at 0 K", "program": "dft", "known_error": "In our tests against measurements, in r²SCAN, electronic permittivities of main-group and closed-shell compounds were typically 4% too high (65 crystals), and static ones under 20 were 4% off (85, mostly measured at room temperature)."}, "notes": ["The indices and the reflectance, at normal incidence, hold well below the gap and above the vibrations, and the polarisability is by Clausius and Mossotti's relation. A single permittivity is a mean over directions, and the single index and the reflectance follow from the mean electronic permittivity. The principal indices are listed lowest first, and the birefringence is their spread.", "Tensors have x along a and y in the plane of a and b, and a Born tensor is that of the atom at its site's listed position, with a row for each direction of the field. An element's sites are numbered in the structure's order.", "The listed frequencies are harmonic, at Γ and transverse, with each degenerate set given once. Stability away from Γ wasn't calculated.", "The values leave out spin–orbit coupling.", "The remaining notes are on the crystal's structure and ground state.", "The gap in r²SCAN is typically 20 to 30% too narrow, by our tests."], "values": {"static_permittivity": 7.72, "electronic_permittivity": 2.76, "ionic_permittivity": 4.96, "refractive_index": 1.66, "principal_refractive_indices": [1.65, 1.667, 1.668], "birefringence": 0.017, "reflectance_below_the_gap": 0.062, "electronic_polarisability_Å3_per_formula_unit": 14.2, "static_permittivity_tensor": [[6.69, 0, -0.28], [0, 9.45, 0], [-0.28, 0, 7.02]], "electronic_permittivity_tensor": [[2.74, 0, 0.02], [0, 2.78, 0], [0.02, 0, 2.77]], "born_charges_e": [{"site": "Sr", "mean": 2.56, "tensor": [[2.79, 0, 0.34], [0, 2.33, 0], [0.11, 0, 2.56]]}, {"site": "Sn", "mean": 4.2, "tensor": [[3.88, -0.02, -0.67], [0, 4.43, 0.16], [0.21, -0.17, 4.31]]}, {"site": "P", "mean": 3.56, "tensor": [[3.41, -0.12, 0.33], [-0.05, 3.9, 0.06], [-0.58, -0.14, 3.38]]}, {"site": "O1", "mean": -1.63, "tensor": [[-1.6, 0.24, -0.48], [0.18, -1.29, 0.08], [-0.3, 0.13, -1.99]]}, {"site": "O2", "mean": -1.82, "tensor": [[-1.38, 0.11, -0.13], [0.12, -2.53, -0.75], [-0.11, -0.77, -1.53]]}, {"site": "O3", "mean": -1.81, "tensor": [[-1.36, 0.01, -0.16], [0, -2.33, -0.87], [-0.13, -0.84, -1.73]]}, {"site": "O4", "mean": -1.7, "tensor": [[-2.41, 0.03, 0.61], [0.03, -1.13, 0], [0.96, 0.04, -1.56]]}], "infrared_active_frequencies_cm-1": [82, 94, 101, 112, 129, 159, 169, 174, 181, 199, 203, 254, 267, 269, 281, 287, 358, 381, 424, 445, 478, 488, 535, 536, 572, 577, 650, 678, 950, 954, 971, 991, 1061, 1068, 1130, 1146], "permittivity_that_each_adds": [0.01, 0.39, 0.61, 0.14, 0.13, 0.78, 0.13, 0.0, 0.17, 0.2, 0.27, 0.02, 0.48, 0.42, 0.12, 0.03, 0.01, 0.12, 0.06, 0.01, 0.03, 0.01, 0.08, 0.01, 0.02, 0.01, 0.09, 0.0, 0.25, 0.01, 0.07, 0.01, 0.12, 0.0, 0.13, 0.0], "other_optical_frequencies_cm-1": [73, 112, 125, 145, 149, 152, 165, 189, 213, 215, 249, 251, 283, 315, 365, 413, 417, 451, 477, 538, 550, 566, 571, 635, 660, 929, 934, 966, 985, 1039, 1142, 1157, 1199], "highest_polar_longitudinal_frequency_cm-1": 1213}, "structure": {"cell": {"a": 16.746, "b": 5.24, "c": 8.133, "beta": 115.98}, "sites": [["Sr", "4e", 0, 0.6796, 0.25], ["Sn", "4c", 0.25, 0.25, 0], ["P", "8f", 0.1416, 0.2383, 0.258], ["O", "8f", 0.0513, 0.2801, 0.1012], ["O", "8f", 0.1416, 0.0197, 0.8544], ["O", "8f", 0.1584, 0.459, 0.3983], ["O", "8f", 0.2209, 0.2297, 0.2127]], "relaxed_in": "r²SCAN", "starting_structure": "a measured one from the Crystallography Open Database"}, "ground_state": {"method": "r²SCAN", "program": "dft", "energy_above_hull_meV_per_atom": 0, "magnetic_order": "none"}, "notes_on_the_results": {"notes": ["Of the 4.96 that the ions add to the mean permittivity, 0.78 comes from the vibration at 159 cm⁻¹ (kinetic energy 54% O and 35% Sr), 0.61 from that at 101 cm⁻¹ (63% Sr, 23% O and 10% Sn) and 0.48 from that at 267 cm⁻¹ (47% Sn and 42% O). The lowest vibration that adds 0.1 or more is at 94 cm⁻¹ (69% Sr, 18% Sn and 10% O), and adds 0.39. The polar vibrations' mean frequency, weighted by what each adds and taken over inverse squares, is 160 cm⁻¹.", "The lowest optical vibration's kinetic energy is 76% Sr and 22% O, and the highest one's 57% O and 43% P.", "The structure's symmetry forbids piezoelectricity."]}, "run_times": {"this_property": ["r²SCAN DFPT Γ-point phonons, permittivity and Born charges with their ground state (24 atoms, 36 k-points, 36-point k-mesh for the density and further k-points of its own for the field's response): 44 s on 16 vCPUs (AMD EPYC)."]}}